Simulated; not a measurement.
{"formula": "Pb2HgO2Br2", "space_group": "C2/m", "property": "electric field gradients and quadrupole couplings", "method": {"name": "r²SCAN+rVV10", "program": "dft", "known_error": "These runs use's own PAW data, which differ from the ground state's."}, "notes": ["The gradients are for atoms at rest. Vzz is the tensor's principal value of largest size. A coupling is the size of eQVzz/h, for the isotope's tabulated quadrupole moment Q (Stone, IAEA, INDC(NDS)-0833, 2021).", "Spin–orbit coupling is left out, which can move the gradients at and beside Pb and Hg. In our tests it moved some heavy elements' by next to nothing, and Bi's in Bi₂Se₃ by over half.", "We haven't compared a gradient at Pb and Hg with measurement, so the known error doesn't cover it.", "The remaining notes are on the crystal's structure and ground state.", "The gap in r²SCAN+rVV10 is typically 20 to 30% too narrow, by our tests.", "With spin–orbit coupling a gap in r²SCAN+rVV10 is usually too narrow, so it needn't be nearer the real one than the gap without."], "caution": "Some of these results are doubtful; see the notes after them.", "structure": {"cell": {"a": 11.871, "b": 3.97, "c": 8.17, "beta": 123.29}, "sites": [["Pb", "4i", 0.1831, 0, 0.7655], ["Hg", "2a", 0, 0, 0], ["O", "4i", 0.1917, 0, 0.0608], ["Br", "4i", 0.4278, 0, 0.6585]], "relaxed_in": "r²SCAN+rVV10", "starting_structure": "a calculated one, made by putting other elements into a structure from the Materials Project or the Crystallography Open Database and relaxing it with the learned potential PET-OMat"}, "values": {"sites": {"Pb": {"Vzz_1e21_V_per_m2": 25.4, "asymmetry": 0.95}, "Hg": {"Vzz_1e21_V_per_m2": -56.6, "asymmetry": 0.19, "Vzz_axis": "towards a neighbouring O", "isotope": "201Hg", "quadrupole_coupling_size_MHz": 530, "highest_NQR_line_MHz": 266}, "O": {"Vzz_1e21_V_per_m2": 7.63, "asymmetry": 0.08, "isotope": "17O", "quadrupole_coupling_size_MHz": 4.73, "highest_NQR_line_MHz": 1.42}, "Br": {"Vzz_1e21_V_per_m2": 4.3, "asymmetry": 0.5, "isotope": "79Br", "quadrupole_coupling_size_MHz": 32.1, "highest_NQR_line_MHz": 16.7}}}, "ground_state": {"method": "r²SCAN+rVV10", "program": "dft", "energy_above_hull_meV_per_atom": 0, "magnetic_order": "none"}, "notes_on_the_results": {"notes": ["Where the asymmetry is near 1, Vzz's sign and axis say little."]}, "run_times": {"this_property": ["r²SCAN+rVV10 single point with electric field gradients (7 atoms, 240 k-points): 22 s on 4 vCPUs (Intel Xeon)."]}}